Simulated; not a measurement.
{"subject": "4H-SiC with Sn on 6.25% of the Si sites (3.0×10²¹ cm⁻³)", "series": ["Dopants on 6.25% of the Si sites of 4H-SiC (3.0×10²¹ cm⁻³)", "Sn on Si in 4H-SiC"], "host": {"name": "4H-SiC", "space_group": "P6_3mc", "conventional_vectors_ang": {"a": [1.539, -2.665, 0.0], "b": [-3.078, 0.0, 0.0], "c": [0.0, 0.0, -10.077]}, "about": "Its lattice was relaxed beforehand in our DFT code, with r²SCAN.", "conduction_edge_at": "M", "valence_edge_at": "Γ"}, "cell": {"about": "One neutral dopant in a periodic cell with the undoped lattice, so the dopants form an ordered array, all of them substitutional, with no pairs, clusters or compensating defects. It doesn't show whether so much can be dissolved, or how much of it would be active in a real sample. In particular, one neutral dopant can't form a negative DX centre by taking another's electron.", "formula": "Si15C16Sn", "nearest_dopants_apart_ang": 6.2, "vectors_ang": [[6.156, 0.0, 0.0], [-3.078, 5.331, 0.0], [0.0, 0.0, 10.077]]}, "structure": {"method": "r²SCAN in VASP 6.6.1 (our patched build), on a k-mesh of 4×4×4, shifted off Γ, with our own optimiser. PBEsol first relaxed 12 starts with no symmetry in a cell of 72 atoms: the dopant on each of the 2 distinct sites, and on the best one or two, with its neighbours moved out or in, with a bond broken in either of two ways, and shaken. r²SCAN then relaxed the lowest few there, each with the symmetry that it nearly had, and the best once more with no symmetry and a bond stretched. The lowest, and up to three others that might be lower at this concentration, were then relaxed in this cell. A form with less symmetry is taken only if it's lower by about 0.03 eV. In r²SCAN, a dopant whose valence differs from the replaced atom's began with a moment, and unless one is given lost it, or was lower without it. A hybrid's own relaxation, which wasn't run, might trap a carrier that this leaves free.", "site": "Si 2b, beside 4 C (hexagonal)", "point_group": "3m", "keeps_the_site's_symmetry": true, "dopant's_move_ang": 0.02, "bonds_ang": ["C 2.050", "C 2.050", "C 2.050", "C 2.082"], "the_replaced_atom's_bonds_ang": ["C 1.886", "C 1.886", "C 1.886", "C 1.895"], "atoms_near_the_dopant_ang": ["Sn 0.000 0.000 0.000", "C 1.660 0.958 -0.727", "C -1.660 0.958 -0.727", "C 0.000 -1.916 -0.727", "C 0.000 0.000 2.082"], "other_forms": [{"energy_over_it_eV": 0.06, "site": "Si 2a, beside 4 C (quasi-cubic)", "point_group": "3m", "keeps_the_site's_symmetry": true, "dopant's_move_ang": 0.03, "bonds_ang": ["C 2.048", "C 2.048", "C 2.048", "C 2.075"]}], "notes": ["Another site or form lies close, and the other methods might prefer it."]}, "lattice_strain": {"method": "r²SCAN in VASP 6.6.1 (our patched build): the doped cell's stress, less the undoped cell's and corrected for the plane waves' cutoff and the forces left on its atoms, over the host's stiffness. This is the strain that would free the cell, to first order, averaged over the dopant's orientations. It includes the free carriers' own effect. The bands below are at the undoped lattice, and the gap's further change is the undoped host's under this strain, in r²SCAN.", "known_error": "Against measured lattices, for 17 dopants in Si, Ge, diamond, GaAs, GaSb and two oxides, the median error in the strain over the dopants' density was 0.25 Å³, or 9%, with every sign right, which passed our check. In those oxides, Nb's in SrTiO₃ was 1% too large, and Sn's in In₂O₃ 37% too small. It has no layered host.", "mean_linear_strain_percent": 1.04, "by_axis_percent": {"across c": 1.03, "along c": 1.059}, "linear_strain_over_the_dopants'_density_ang3": 3.44, "gap's_further_change_eV": -0.016}, "bands": {"method": "Each method is a self-consistent run in VASP 6.6.1 (our patched build) on the structure above, with a Gaussian smearing of 0.08 eV and no spin–orbit coupling. Our own script unfolds its orbitals by projecting them on the host's Bloch states. A doped cell's band edge is where most of the weight of the host's edge state has gone, so the dopant's own states may lie in the gap beyond it. Where the dopant splits degenerate states, an edge or valley is the mean of those that fold onto one k-point of the cell. Changes are from the same cell with no dopant, and an edge's own shift is against the mean potential at the cores of the host's atoms beyond the dopant's neighbours. A share on an atom is that of the weight within all the atoms' spheres. Carriers count as free where over half of their orbital (or 35%, if that gives a whole number of them) lies on the host's few states nearest the edge, or nearly all on its nearest dozen, and the edge itself holds some. Two filled orbitals that share one such state evenly count as one. The plane waves reach 430 eV, with the PAW files C_GW, Si_GW and Sn_d. The array folds host states near the conduction edge onto each other, and the dopant's self-consistent potential mixes them. The scattering potential is the root-mean-square matrix element between those that first become nearly level, about 0.00 eV from the edge and 1.18 Å⁻¹ apart, times the cell's volume. Where a second band is nearly level at the same wavevector, the mean includes the element with it too, which may be zero by symmetry. In the Born approximation the rate of scattering between them goes as its square. It isn't a mobility, and says nothing of scattering between other states. It's left out where the dopant mixes them strongly with further levels.", "known_error": "For 11 isovalent dopants in tetrahedral hosts and In₂O₃, HSE06's change of gap, with the lattice free, always had the measured sign, and a median error of 0.02 eV, or 18% (15 to 34% in the meta-GGAs). It missed our check on the differences between one host's dopants. In our tests on F in ZnO and Al in Si, a cutoff of 620 eV with finer grids moved the meta-GGAs' change of gap, Fermi level and mass by at most 1%. For Al in 54 atoms of Si, a finer k-mesh moved HSE06's by 3%, 1% and under 1%. The array's shape matters. For 147 dopants in two shapes of cell, scaled to one concentration, r²SCAN's change of gap differed by a median of 0.012 eV (28% of it), and for one in ten by over 0.04 eV, or more than its own size.", "HSE06, a screened hybrid": {"k_mesh": "3×3×3, through Γ", "spin": "It was run without spin.", "outcome": "It gives no free carriers.", "undoped_gap_eV": 3.137, "gap_change_eV": -0.064, "conduction_edge": {"shift_eV": 0.078, "weight_kept_percent": 95, "on_the_dopant_percent": 4.6, "split_between": [{"shift_eV": -0.094, "weight_percent": 23}, {"shift_eV": 0.05, "weight_percent": 44}, {"shift_eV": 0.229, "weight_percent": 19}, {"shift_eV": 0.332, "weight_percent": 9}]}, "valence_edge": {"shift_eV": 0.142, "weight_kept_percent": 75, "on_the_dopant_percent": 11.0, "split_between": [{"shift_eV": -0.455, "weight_percent": 19}, {"shift_eV": 0.142, "weight_percent": 75}]}, "gap_between_the_cell's_filled_and_empty_bands_at_the_k_points_run_eV": 2.901, "conduction_band_at_the_level_that_one_electron_for_each_dopant_would_reach": {"slope_over_the_undoped_band's": 0.96, "at_each_pair_of_k_points": [1.01, 0.91, 0.91, 1.01], "with_only_the_seven_nearest_put_down_to_the_array": 0.96, "with_the_array's_own_slowing": 0.97, "weight_kept_percent": 95, "on_the_dopant_percent": 3.5, "mostly_in_its_shell": "d", "on_the_replaced_atom_when_undoped_percent": 4.5}, "scattering_potential_for_electrons_eV_ang3": 20.0, "notes": ["The cell's own gap is narrower than that between these edges, since other states lie between them."]}, "r²SCAN, a meta-GGA": {"k_mesh": "6×6×6, shifted off Γ", "spin": "It was run without spin.", "outcome": "It gives no free carriers.", "undoped_gap_eV": 2.605, "gap_change_eV": -0.058, "conduction_edge": {"shift_eV": 0.083, "weight_kept_percent": 95, "on_the_dopant_percent": 4.6, "split_between": [{"shift_eV": -0.088, "weight_percent": 23}, {"shift_eV": 0.057, "weight_percent": 45}, {"shift_eV": 0.243, "weight_percent": 18}, {"shift_eV": 0.345, "weight_percent": 9}]}, "valence_edge": {"shift_eV": 0.141, "weight_kept_percent": 74, "on_the_dopant_percent": 11.0, "split_between": [{"shift_eV": -0.431, "weight_percent": 20}, {"shift_eV": 0.141, "weight_percent": 74}]}, "gap_between_the_cell's_filled_and_empty_bands_at_the_k_points_run_eV": 2.376, "conduction_band_at_the_level_that_one_electron_for_each_dopant_would_reach": {"slope_over_the_undoped_band's": 0.96, "at_each_pair_of_k_points": [1.0, 0.91, 0.91, 1.01], "with_only_the_seven_nearest_put_down_to_the_array": 0.96, "with_the_array's_own_slowing": 0.96, "weight_kept_percent": 94, "on_the_dopant_percent": 3.4, "mostly_in_its_shell": "d", "on_the_replaced_atom_when_undoped_percent": 4.6}, "scattering_potential_for_electrons_eV_ang3": 20.0, "notes": ["The cell's own gap is narrower than that between these edges, since other states lie between them."]}, "TASK, a meta-GGA made for band gaps": {"k_mesh": "6×6×6, shifted off Γ", "spin": "It was run without spin.", "outcome": "It gives no free carriers.", "undoped_gap_eV": 2.955, "gap_change_eV": -0.064, "conduction_edge": {"shift_eV": 0.082, "weight_kept_percent": 95, "on_the_dopant_percent": 4.6, "split_between": [{"shift_eV": -0.08, "weight_percent": 25}, {"shift_eV": 0.071, "weight_percent": 53}, {"shift_eV": 0.308, "weight_percent": 10}]}, "valence_edge": {"shift_eV": 0.146, "weight_kept_percent": 74, "on_the_dopant_percent": 11.0, "split_between": [{"shift_eV": -0.456, "weight_percent": 20}, {"shift_eV": 0.146, "weight_percent": 74}]}, "gap_between_the_cell's_filled_and_empty_bands_at_the_k_points_run_eV": 2.73, "conduction_band_at_the_level_that_one_electron_for_each_dopant_would_reach": {"slope_over_the_undoped_band's": 0.94, "at_each_pair_of_k_points": [0.96, 0.9, 0.9, 1.0], "with_only_the_seven_nearest_put_down_to_the_array": 0.94, "with_the_array's_own_slowing": 0.95, "weight_kept_percent": 93, "on_the_dopant_percent": 3.9, "mostly_in_its_shell": "d", "on_the_replaced_atom_when_undoped_percent": 4.6}, "scattering_potential_for_electrons_eV_ang3": 21.0, "notes": ["The cell's own gap is narrower than that between these edges, since other states lie between them."]}, "LAK, a meta-GGA made for gaps and bonding": {"k_mesh": "6×6×6, shifted off Γ", "spin": "It was run without spin.", "outcome": "It gives no free carriers.", "undoped_gap_eV": 3.008, "gap_change_eV": -0.113, "conduction_edge": {"shift_eV": 0.063, "weight_kept_percent": 95, "on_the_dopant_percent": 4.6, "split_between": [{"shift_eV": -0.099, "weight_percent": 24}, {"shift_eV": 0.049, "weight_percent": 48}, {"shift_eV": 0.219, "weight_percent": 15}, {"shift_eV": 0.328, "weight_percent": 8}]}, "valence_edge": {"shift_eV": 0.176, "weight_kept_percent": 71, "on_the_dopant_percent": 13.0, "split_between": [{"shift_eV": -0.422, "weight_percent": 23}, {"shift_eV": 0.176, "weight_percent": 71}]}, "gap_between_the_cell's_filled_and_empty_bands_at_the_k_points_run_eV": 2.734, "conduction_band_at_the_level_that_one_electron_for_each_dopant_would_reach": {"slope_over_the_undoped_band's": 0.96, "at_each_pair_of_k_points": [1.01, 0.92, 0.91, 1.02], "with_only_the_seven_nearest_put_down_to_the_array": 0.96, "with_the_array's_own_slowing": 0.97, "weight_kept_percent": 94, "on_the_dopant_percent": 3.4, "mostly_in_its_shell": "d", "on_the_replaced_atom_when_undoped_percent": 4.7}, "scattering_potential_for_electrons_eV_ang3": 19.0, "notes": ["The cell's own gap is narrower than that between these edges, since other states lie between them."]}, "agreement": "The methods agree on the number of free carriers. At the undoped lattice the gap narrows in HSE06, r²SCAN, TASK and LAK."}, "run_times": ["PBEsol relaxation of a doped cell in VASP, 12 runs (72 atoms): 131 to 378 s each on 8 vCPUs (AMD EPYC, Intel Xeon).", "r²SCAN relaxation of a doped cell in VASP, 2 runs (72 atoms): 578 to 667 s each on 16 vCPUs (AMD EPYC).", "r²SCAN relaxation of a doped cell in VASP (72 atoms): 1,198 s on 32 vCPUs (AMD EPYC).", "r²SCAN relaxation of a doped cell in VASP, 2 runs (32 atoms): 293 to 305 s each on 8 vCPUs (Intel Xeon).", "r²SCAN stress of the doped cell in VASP (32 atoms): 349 s on 8 vCPUs (Intel Xeon).", "r²SCAN stress of the undoped cell in VASP (32 atoms): 356 s on 8 vCPUs (AMD EPYC).", "r²SCAN bands of the doped cell in VASP (32 atoms): 271 s on 16 vCPUs (AMD EPYC).", "r²SCAN bands of the undoped cell in VASP (32 atoms): 197 s on 16 vCPUs (AMD EPYC).", "TASK bands of the doped cell in VASP (32 atoms): 242 s on 16 vCPUs (AMD EPYC).", "TASK bands of the undoped cell in VASP (32 atoms): 255 s on 16 vCPUs (AMD EPYC).", "LAK bands of the doped cell in VASP (32 atoms): 286 s on 16 vCPUs (AMD EPYC).", "LAK bands of the undoped cell in VASP (32 atoms): 255 s on 16 vCPUs (AMD EPYC).", "HSE06 bands of the doped cell in VASP (32 atoms): 929 s on 32 vCPUs (AMD EPYC).", "HSE06 bands of the undoped cell in VASP (32 atoms): 1,070 s on 32 vCPUs (Intel Xeon)."]}